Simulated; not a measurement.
{"formula": "Y2Co2IrB6", "space_group": "Cmmm", "property": "electric field gradients and quadrupole couplings", "method": {"name": "r²SCAN", "program": "dft", "known_error": "These runs use's own PAW data, which differ from the ground state's."}, "notes": ["The gradients are for atoms at rest. Vzz is the tensor's principal value of largest size. A coupling is the size of eQVzz/h, for the isotope's tabulated quadrupole moment Q (Stone, IAEA, INDC(NDS)-0833, 2021). A site's number counts its element's sites in the structure's order.", "Spin–orbit coupling is left out, which can move the gradients at and beside Ir. In our tests it moved some heavy elements' by next to nothing, and Bi's in Bi₂Se₃ by over half.", "The remaining notes are on the crystal's structure and ground state.", "r²SCAN puts the magnetic metals Cr, Fe and Co too low in energy beside many of their compounds, so one that has been made can seem unstable, most of all where that element is among its competing phases."], "caution": "Some of these results are doubtful; see the notes after them.", "structure": {"cell": {"a": 7.931, "b": 8.553, "c": 3.505}, "sites": [["Y", "4i", 0, 0.2222, 0], ["Co", "4g", 0.2667, 0, 0], ["Ir", "2c", 0.5, 0, 0.5], ["B", "4h", 0.1092, 0, 0.5], ["B", "8q", 0.237, 0.3534, 0.5]], "relaxed_in": "r²SCAN", "starting_structure": "a calculated one, made by putting other elements into a structure from the Materials Project or the Crystallography Open Database and relaxing it with the learned potential PET-OMat"}, "values": {"sites": {"Y": {"Vzz_1e21_V_per_m2": -5.89, "asymmetry": 0.67}, "Co": {"Vzz_1e21_V_per_m2": -2.6, "asymmetry": 0.56, "isotope": "59Co", "quadrupole_coupling_size_MHz": 26.4, "highest_NQR_line_MHz": 5.48}, "Ir": {"Vzz_1e21_V_per_m2": -27.9, "asymmetry": 0.61, "Vzz_axis": "along a", "isotope": "191Ir", "quadrupole_coupling_size_MHz": 551, "highest_NQR_line_MHz": 292}, "B1": {"Vzz_1e21_V_per_m2": -0.84, "asymmetry": 0.3, "isotope": "11B", "quadrupole_coupling_size_MHz": 0.827, "highest_NQR_line_MHz": 0.419}, "B2": {"Vzz_1e21_V_per_m2": -0.61, "asymmetry": 0.28, "isotope": "11B", "quadrupole_coupling_size_MHz": 0.601, "highest_NQR_line_MHz": 0.304}}}, "ground_state": {"method": "r²SCAN", "program": "dft", "energy_above_hull_meV_per_atom": 31, "magnetic_order": "none"}, "notes_on_the_results": {"notes": ["By Löwdin's projections in the DFT code, Ir's d orbitals hold 7.84 electrons, and dxy + dx²−y² − (dxz + dyz)/2 − dz² is +0.14, with z along the axis of Vzz. These counts move charge from anions to cations, so they compare only between sites with like neighbours, and to about 0.03 electron. A positive imbalance makes Vzz more positive, but uneven p orbitals, which aren't counted, often outweigh it.", "The gradient at Ir is less sure than the known error says.", "At Y, Co, B1 and B2, a coarser mesh of k-points may change the gradient by up to a quarter, or by 0.04 × 10²¹ V/m² where it is small."]}, "run_times": {"this_property": ["r²SCAN single point with electric field gradients (11 atoms, 1,536 k-points): 30 s on 4 vCPUs (Intel Xeon).", "r²SCAN single point with electric field gradients on a coarser k-mesh as a check (11 atoms, 800 k-points): 34 s on 4 vCPUs (Intel Xeon).", "r²SCAN single point (11 atoms, 800 k-points): 38 s on 4 vCPUs (AMD EPYC).", "Together these used 6.8 vCPU-minutes."]}}